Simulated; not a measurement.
{"series": "on several surfaces: SiPh(OMe)₃ binds at X–H and loses OMe as MeOH", "what_changes": "the surface", "about": "These values are gathered from the members' own records, and the series may have further members that aren't given here. A pair of members is compared in the methods that have both. The methods disagree on it if two put it in opposite orders, each by more than any stated margin, and it's otherwise too close to tell if one is within that margin. Signs are counted likewise. A percentage is null where the mean size is within the margin. Agreement between methods doesn't show that they're right.", "quantities": [{"quantity": "the barrier from the lowest earlier minimum on the surface to the saddle, in eV", "methods_and_checks": [{"for": ["Si(100)-(2×1), with one H on each dimer atom"], "about": "Plane-wave PAW DFT on slabs in the DFT code, with no zero-point terms. A learned potential proposed the structures, r²SCAN+rVV10 converged them, and any other method is a single point on those. This sort of step hasn't been checked against measurements. Where 17 of our saddles' energies from the gas were set against experiments, mostly for small molecules on silicon and metals, r²SCAN+rVV10 was off by 0.38 eV on average (70% of their mean size), and too low in 16. On the same structures the error was 0.30 eV (55%) in rev-vdW-DF2, 0.28 eV (51%) in RPBE. RPBE has no dispersion term, so can put a state that dispersion binds, as it does a large adsorbed molecule, far too high. The methods' agreement is therefore also counted without it."}, {"for": ["amorphous SiO₂ with 4.1 OH per nm²", "hydroxylated monoclinic HfO₂(-111), with 2.3 terminal OH and 2.3 bridging OH per nm²", "hydroxylated α-Al₂O₃(0001), with 15.3 bridging OH per nm²", "α-cristobalite SiO₂(101) with 4.9 single silanols per nm²", "β-Si₃N₄(0001) with 6.0 NH₂ and 6.0 NH per nm²"], "about": "Plane-wave PAW DFT on slabs in the DFT code, with no zero-point terms. A learned potential proposed the structures, r²SCAN+rVV10 converged them, and any other method is a single point on those. This sort of step missed our check against measurements. Against 4 measured apparent activation energies, of silanes with silica's OH and of water with Al–CH₃, with zero-point terms added, r²SCAN+rVV10 was off by 0.27 eV on average (31% of their mean size), and too low in 2. On the same structures the error was 0.26 eV (30%) in HSE06-D3(BJ), 0.28 eV (33%) in rev-vdW-DF2, 0.48 eV (56%) in RPBE. Of 5 differences over 0.3 eV between those cases, r²SCAN+rVV10 had the right sign in 3, and was off by 0.45 eV (55%) on average. One reference was measured in supercritical CO₂, and one is our slope through two measured rates. No barrier of a metal precursor, or on a nitride, was checked. As a rough test of energies, one molecule's ligand exchanges in r²SCAN+rVV10 released this share of a whole cycle's measured heat, which includes the film's condensation: 72% for Al₂O₃. RPBE has no dispersion term, so can put a state that dispersion binds, as it does a large adsorbed molecule, far too high. The methods' agreement is therefore also counted without it."}], "members": [{"member": "Si(100)-(2×1), with one H on each dimer atom", "r²SCAN+rVV10": 1.87, "HSE06-D3(BJ)": 1.77, "rev-vdW-DF2": 1.79, "RPBE": 2.22, "ωB97M-V": 2.01}, {"member": "amorphous SiO₂ with 4.1 OH per nm²", "note": "It lies at whichever site of one amorphous patch its own search chose, so a difference from another member can be that of their sites.", "r²SCAN+rVV10": 1.3, "HSE06-D3(BJ)": 1.47, "rev-vdW-DF2": 1.34, "RPBE": 1.69, "ωB97M-V": 1.36}, {"member": "hydroxylated monoclinic HfO₂(-111), with 2.3 terminal OH and 2.3 bridging OH per nm²", "note": "Only a later part of the step has a saddle."}, {"member": "hydroxylated α-Al₂O₃(0001), with 15.3 bridging OH per nm²", "note": "Its own record lists a doubt.", "r²SCAN+rVV10": 1.3, "HSE06-D3(BJ)": 1.36, "rev-vdW-DF2": 1.26, "RPBE": 2.04, "ωB97M-V": 1.45}, {"member": "α-cristobalite SiO₂(101) with 4.9 single silanols per nm²", "note": "Its own record lists a doubt.", "r²SCAN+rVV10": 1.13, "HSE06-D3(BJ)": 1.26, "rev-vdW-DF2": 1.11, "RPBE": 1.55, "ωB97M-V": 1.34}, {"member": "β-Si₃N₄(0001) with 6.0 NH₂ and 6.0 NH per nm²", "note": "Its own record lists a doubt.", "r²SCAN+rVV10": 1.08, "HSE06-D3(BJ)": 1.13, "rev-vdW-DF2": 1.08, "RPBE": 1.71, "ωB97M-V": 1.18}], "agreement": {"margin": 0.03, "all methods but RPBE": {"on_each_member's_sign": {"agree": 5, "disagree": 0}, "on_each_pair's_order": {"agree": 7, "disagree": 1, "too_close_to_tell": 2}}, "all methods": {"on_each_member's_sign": {"agree": 5, "disagree": 0}, "on_each_pair's_order": {"agree": 6, "disagree": 2, "too_close_to_tell": 2}}, "HSE06-D3(BJ) against r²SCAN+rVV10": {"on_each_member's_sign": {"agree": 5, "disagree": 0}, "on_each_pair's_order": {"agree": 9, "disagree": 0, "too_close_to_tell": 1}, "mean_difference": 0.062, "mean_absolute_difference_as_percent_of_the_mean_size": 7.6, "mean_absolute_difference_in_changes_between_members_as_percent_of_their_mean_size": 35.4}, "rev-vdW-DF2 against r²SCAN+rVV10": {"on_each_member's_sign": {"agree": 5, "disagree": 0}, "on_each_pair's_order": {"agree": 8, "disagree": 0, "too_close_to_tell": 2}, "mean_difference": -0.02, "mean_absolute_difference_as_percent_of_the_mean_size": 2.7, "mean_absolute_difference_in_changes_between_members_as_percent_of_their_mean_size": 16.0}, "ωB97M-V against r²SCAN+rVV10": {"on_each_member's_sign": {"agree": 5, "disagree": 0}, "on_each_pair's_order": {"agree": 8, "disagree": 0, "too_close_to_tell": 2}, "mean_difference": 0.132, "mean_absolute_difference_as_percent_of_the_mean_size": 9.9, "mean_absolute_difference_in_changes_between_members_as_percent_of_their_mean_size": 20.0}, "RPBE against r²SCAN+rVV10": {"on_each_member's_sign": {"agree": 5, "disagree": 0}, "on_each_pair's_order": {"agree": 7, "disagree": 1, "too_close_to_tell": 2}, "mean_difference": 0.506, "mean_absolute_difference_as_percent_of_the_mean_size": 37.9, "mean_absolute_difference_in_changes_between_members_as_percent_of_their_mean_size": 58.3}}}, {"quantity": "the largest rise on the whole way from the reactants to the products, any desorption included, in eV", "methods_and_checks": [{"for": ["Si(100)-(2×1), with one H on each dimer atom"], "about": "Plane-wave PAW DFT on slabs in the DFT code, with no zero-point terms. A learned potential proposed the structures, r²SCAN+rVV10 converged them, and any other method is a single point on those. This sort of step hasn't been checked against measurements. Where 17 of our saddles' energies from the gas were set against experiments, mostly for small molecules on silicon and metals, r²SCAN+rVV10 was off by 0.38 eV on average (70% of their mean size), and too low in 16. On the same structures the error was 0.30 eV (55%) in rev-vdW-DF2, 0.28 eV (51%) in RPBE. RPBE has no dispersion term, so can put a state that dispersion binds, as it does a large adsorbed molecule, far too high. The methods' agreement is therefore also counted without it."}, {"for": ["amorphous SiO₂ with 4.1 OH per nm²", "hydroxylated monoclinic HfO₂(-111), with 2.3 terminal OH and 2.3 bridging OH per nm²", "hydroxylated α-Al₂O₃(0001), with 15.3 bridging OH per nm²", "α-cristobalite SiO₂(101) with 4.9 single silanols per nm²", "β-Si₃N₄(0001) with 6.0 NH₂ and 6.0 NH per nm²"], "about": "Plane-wave PAW DFT on slabs in the DFT code, with no zero-point terms. A learned potential proposed the structures, r²SCAN+rVV10 converged them, and any other method is a single point on those. This sort of step missed our check against measurements. Against 4 measured apparent activation energies, of silanes with silica's OH and of water with Al–CH₃, with zero-point terms added, r²SCAN+rVV10 was off by 0.27 eV on average (31% of their mean size), and too low in 2. On the same structures the error was 0.26 eV (30%) in HSE06-D3(BJ), 0.28 eV (33%) in rev-vdW-DF2, 0.48 eV (56%) in RPBE. Of 5 differences over 0.3 eV between those cases, r²SCAN+rVV10 had the right sign in 3, and was off by 0.45 eV (55%) on average. One reference was measured in supercritical CO₂, and one is our slope through two measured rates. No barrier of a metal precursor, or on a nitride, was checked. As a rough test of energies, one molecule's ligand exchanges in r²SCAN+rVV10 released this share of a whole cycle's measured heat, which includes the film's condensation: 72% for Al₂O₃. RPBE has no dispersion term, so can put a state that dispersion binds, as it does a large adsorbed molecule, far too high. The methods' agreement is therefore also counted without it."}], "members": [{"member": "Si(100)-(2×1), with one H on each dimer atom", "r²SCAN+rVV10": 1.87, "HSE06-D3(BJ)": 1.77, "rev-vdW-DF2": 1.79, "RPBE": 2.61, "ωB97M-V": 2.01}, {"member": "amorphous SiO₂ with 4.1 OH per nm²", "note": "It lies at whichever site of one amorphous patch its own search chose, so a difference from another member can be that of their sites.", "r²SCAN+rVV10": 1.3, "HSE06-D3(BJ)": 1.47, "rev-vdW-DF2": 1.34, "RPBE": 1.93, "ωB97M-V": 1.36}, {"member": "hydroxylated monoclinic HfO₂(-111), with 2.3 terminal OH and 2.3 bridging OH per nm²", "note": "Only a later part of the step has a saddle."}, {"member": "hydroxylated α-Al₂O₃(0001), with 15.3 bridging OH per nm²", "note": "Its own record lists a doubt.", "r²SCAN+rVV10": 1.3, "HSE06-D3(BJ)": 1.36, "rev-vdW-DF2": 1.26, "RPBE": 2.48, "ωB97M-V": 1.45}, {"member": "α-cristobalite SiO₂(101) with 4.9 single silanols per nm²", "note": "Its own record lists a doubt.", "r²SCAN+rVV10": 1.13, "HSE06-D3(BJ)": 1.26, "rev-vdW-DF2": 1.11, "RPBE": 1.6, "ωB97M-V": 1.34}, {"member": "β-Si₃N₄(0001) with 6.0 NH₂ and 6.0 NH per nm²", "note": "Its own record lists a doubt.", "r²SCAN+rVV10": 1.08, "HSE06-D3(BJ)": 1.13, "rev-vdW-DF2": 1.08, "RPBE": 2.01, "ωB97M-V": 1.18}], "agreement": {"margin": 0.03, "all methods but RPBE": {"on_each_member's_sign": {"agree": 5, "disagree": 0}, "on_each_pair's_order": {"agree": 7, "disagree": 1, "too_close_to_tell": 2}}, "all methods": {"on_each_member's_sign": {"agree": 5, "disagree": 0}, "on_each_pair's_order": {"agree": 6, "disagree": 3, "too_close_to_tell": 1}}, "HSE06-D3(BJ) against r²SCAN+rVV10": {"on_each_member's_sign": {"agree": 5, "disagree": 0}, "on_each_pair's_order": {"agree": 9, "disagree": 0, "too_close_to_tell": 1}, "mean_difference": 0.062, "mean_absolute_difference_as_percent_of_the_mean_size": 7.6, "mean_absolute_difference_in_changes_between_members_as_percent_of_their_mean_size": 35.4}, "rev-vdW-DF2 against r²SCAN+rVV10": {"on_each_member's_sign": {"agree": 5, "disagree": 0}, "on_each_pair's_order": {"agree": 8, "disagree": 0, "too_close_to_tell": 2}, "mean_difference": -0.02, "mean_absolute_difference_as_percent_of_the_mean_size": 2.7, "mean_absolute_difference_in_changes_between_members_as_percent_of_their_mean_size": 16.0}, "ωB97M-V against r²SCAN+rVV10": {"on_each_member's_sign": {"agree": 5, "disagree": 0}, "on_each_pair's_order": {"agree": 8, "disagree": 0, "too_close_to_tell": 2}, "mean_difference": 0.132, "mean_absolute_difference_as_percent_of_the_mean_size": 9.9, "mean_absolute_difference_in_changes_between_members_as_percent_of_their_mean_size": 20.0}, "RPBE against r²SCAN+rVV10": {"on_each_member's_sign": {"agree": 5, "disagree": 0}, "on_each_pair's_order": {"agree": 7, "disagree": 2, "too_close_to_tell": 1}, "mean_difference": 0.79, "mean_absolute_difference_as_percent_of_the_mean_size": 59.1, "mean_absolute_difference_in_changes_between_members_as_percent_of_their_mean_size": 98.3}}}, {"quantity": "the saddle's energy from the gas, in eV", "methods_and_checks": [{"for": ["Si(100)-(2×1), with one H on each dimer atom"], "about": "Plane-wave PAW DFT on slabs in the DFT code, with no zero-point terms. A learned potential proposed the structures, r²SCAN+rVV10 converged them, and any other method is a single point on those. This sort of step hasn't been checked against measurements. Where 17 of our saddles' energies from the gas were set against experiments, mostly for small molecules on silicon and metals, r²SCAN+rVV10 was off by 0.38 eV on average (70% of their mean size), and too low in 16. On the same structures the error was 0.30 eV (55%) in rev-vdW-DF2, 0.28 eV (51%) in RPBE. RPBE has no dispersion term, so can put a state that dispersion binds, as it does a large adsorbed molecule, far too high. The methods' agreement is therefore also counted without it."}, {"for": ["amorphous SiO₂ with 4.1 OH per nm²", "hydroxylated monoclinic HfO₂(-111), with 2.3 terminal OH and 2.3 bridging OH per nm²", "hydroxylated α-Al₂O₃(0001), with 15.3 bridging OH per nm²", "α-cristobalite SiO₂(101) with 4.9 single silanols per nm²", "β-Si₃N₄(0001) with 6.0 NH₂ and 6.0 NH per nm²"], "about": "Plane-wave PAW DFT on slabs in the DFT code, with no zero-point terms. A learned potential proposed the structures, r²SCAN+rVV10 converged them, and any other method is a single point on those. This sort of step missed our check against measurements. Against 4 measured apparent activation energies, of silanes with silica's OH and of water with Al–CH₃, with zero-point terms added, r²SCAN+rVV10 was off by 0.27 eV on average (31% of their mean size), and too low in 2. On the same structures the error was 0.26 eV (30%) in HSE06-D3(BJ), 0.28 eV (33%) in rev-vdW-DF2, 0.48 eV (56%) in RPBE. Of 5 differences over 0.3 eV between those cases, r²SCAN+rVV10 had the right sign in 3, and was off by 0.45 eV (55%) on average. One reference was measured in supercritical CO₂, and one is our slope through two measured rates. No barrier of a metal precursor, or on a nitride, was checked. As a rough test of energies, one molecule's ligand exchanges in r²SCAN+rVV10 released this share of a whole cycle's measured heat, which includes the film's condensation: 72% for Al₂O₃. RPBE has no dispersion term, so can put a state that dispersion binds, as it does a large adsorbed molecule, far too high. The methods' agreement is therefore also counted without it."}], "members": [{"member": "Si(100)-(2×1), with one H on each dimer atom", "r²SCAN+rVV10": 1.37, "HSE06-D3(BJ)": 1.08, "rev-vdW-DF2": 1.27, "RPBE": 2.61, "ωB97M-V": 1.37}, {"member": "amorphous SiO₂ with 4.1 OH per nm²", "note": "It lies at whichever site of one amorphous patch its own search chose, so a difference from another member can be that of their sites.", "r²SCAN+rVV10": -0.16, "HSE06-D3(BJ)": -0.17, "rev-vdW-DF2": -0.04, "RPBE": 1.93, "ωB97M-V": -0.17}, {"member": "hydroxylated monoclinic HfO₂(-111), with 2.3 terminal OH and 2.3 bridging OH per nm²", "note": "Only a later part of the step has a saddle."}, {"member": "hydroxylated α-Al₂O₃(0001), with 15.3 bridging OH per nm²", "note": "Its own record lists a doubt.", "r²SCAN+rVV10": 0.16, "HSE06-D3(BJ)": 0.1, "rev-vdW-DF2": 0.25, "RPBE": 2.48, "ωB97M-V": 0.22}, {"member": "α-cristobalite SiO₂(101) with 4.9 single silanols per nm²", "note": "Its own record lists a doubt.", "r²SCAN+rVV10": -0.04, "HSE06-D3(BJ)": 0.0, "rev-vdW-DF2": 0.04, "RPBE": 1.6, "ωB97M-V": 0.13}, {"member": "β-Si₃N₄(0001) with 6.0 NH₂ and 6.0 NH per nm²", "note": "Its own record lists a doubt.", "r²SCAN+rVV10": 0.33, "HSE06-D3(BJ)": 0.3, "rev-vdW-DF2": 0.41, "RPBE": 2.01, "ωB97M-V": 0.38}], "agreement": {"margin": 0.03, "all methods but RPBE": {"on_each_member's_sign": {"agree": 4, "disagree": 1}, "on_each_pair's_order": {"agree": 10, "disagree": 0}}, "all methods": {"on_each_member's_sign": {"agree": 3, "disagree": 2}, "on_each_pair's_order": {"agree": 8, "disagree": 2}}, "HSE06-D3(BJ) against r²SCAN+rVV10": {"on_each_member's_sign": {"agree": 4, "disagree": 0, "too_close_to_tell": 1}, "on_each_pair's_order": {"agree": 10, "disagree": 0}, "mean_difference": -0.07, "mean_absolute_difference_as_percent_of_the_mean_size": 20.9, "mean_absolute_difference_in_changes_between_members_as_percent_of_their_mean_size": 20.7}, "rev-vdW-DF2 against r²SCAN+rVV10": {"on_each_member's_sign": {"agree": 4, "disagree": 1}, "on_each_pair's_order": {"agree": 10, "disagree": 0}, "mean_difference": 0.054, "mean_absolute_difference_as_percent_of_the_mean_size": 22.8, "mean_absolute_difference_in_changes_between_members_as_percent_of_their_mean_size": 13.1}, "ωB97M-V against r²SCAN+rVV10": {"on_each_member's_sign": {"agree": 4, "disagree": 1}, "on_each_pair's_order": {"agree": 10, "disagree": 0}, "mean_difference": 0.054, "mean_absolute_difference_as_percent_of_the_mean_size": 14.1, "mean_absolute_difference_in_changes_between_members_as_percent_of_their_mean_size": 12.2}, "RPBE against r²SCAN+rVV10": {"on_each_member's_sign": {"agree": 3, "disagree": 2}, "on_each_pair's_order": {"agree": 8, "disagree": 2}, "mean_difference": 1.79, "mean_absolute_difference_as_percent_of_the_mean_size": 435.4, "mean_absolute_difference_in_changes_between_members_as_percent_of_their_mean_size": 76.1}}}, {"quantity": "the adsorption energy, in eV", "methods_and_checks": [{"for": ["Si(100)-(2×1), with one H on each dimer atom"], "about": "Plane-wave PAW DFT on slabs in the DFT code, with no zero-point terms. A learned potential proposed the structures, r²SCAN+rVV10 converged them, and any other method is a single point on those. This sort of step hasn't been checked against measurements. Where 17 of our saddles' energies from the gas were set against experiments, mostly for small molecules on silicon and metals, r²SCAN+rVV10 was off by 0.38 eV on average (70% of their mean size), and too low in 16. On the same structures the error was 0.30 eV (55%) in rev-vdW-DF2, 0.28 eV (51%) in RPBE. RPBE has no dispersion term, so can put a state that dispersion binds, as it does a large adsorbed molecule, far too high. The methods' agreement is therefore also counted without it."}, {"for": ["amorphous SiO₂ with 4.1 OH per nm²", "hydroxylated monoclinic HfO₂(-111), with 2.3 terminal OH and 2.3 bridging OH per nm²", "hydroxylated α-Al₂O₃(0001), with 15.3 bridging OH per nm²", "α-cristobalite SiO₂(101) with 4.9 single silanols per nm²", "β-Si₃N₄(0001) with 6.0 NH₂ and 6.0 NH per nm²"], "about": "Plane-wave PAW DFT on slabs in the DFT code, with no zero-point terms. A learned potential proposed the structures, r²SCAN+rVV10 converged them, and any other method is a single point on those. This sort of step missed our check against measurements. Against 4 measured apparent activation energies, of silanes with silica's OH and of water with Al–CH₃, with zero-point terms added, r²SCAN+rVV10 was off by 0.27 eV on average (31% of their mean size), and too low in 2. On the same structures the error was 0.26 eV (30%) in HSE06-D3(BJ), 0.28 eV (33%) in rev-vdW-DF2, 0.48 eV (56%) in RPBE. Of 5 differences over 0.3 eV between those cases, r²SCAN+rVV10 had the right sign in 3, and was off by 0.45 eV (55%) on average. One reference was measured in supercritical CO₂, and one is our slope through two measured rates. No barrier of a metal precursor, or on a nitride, was checked. As a rough test of energies, one molecule's ligand exchanges in r²SCAN+rVV10 released this share of a whole cycle's measured heat, which includes the film's condensation: 72% for Al₂O₃. RPBE has no dispersion term, so can put a state that dispersion binds, as it does a large adsorbed molecule, far too high. The methods' agreement is therefore also counted without it."}], "members": [{"member": "Si(100)-(2×1), with one H on each dimer atom", "r²SCAN+rVV10": -0.51, "HSE06-D3(BJ)": -0.69, "rev-vdW-DF2": -0.53, "RPBE": 0.39, "ωB97M-V": -0.64}, {"member": "amorphous SiO₂ with 4.1 OH per nm²", "note": "It lies at whichever site of one amorphous patch its own search chose, so a difference from another member can be that of their sites.", "r²SCAN+rVV10": -1.46, "HSE06-D3(BJ)": -1.64, "rev-vdW-DF2": -1.38, "RPBE": 0.25, "ωB97M-V": -1.53}, {"member": "hydroxylated monoclinic HfO₂(-111), with 2.3 terminal OH and 2.3 bridging OH per nm²", "note": "Its own record lists a doubt. Its path starts with one bond already parted, for which no saddle was located.", "r²SCAN+rVV10": -2.35, "HSE06-D3(BJ)": -2.46, "rev-vdW-DF2": -1.89, "RPBE": 0.48, "ωB97M-V": -2.52}, {"member": "hydroxylated α-Al₂O₃(0001), with 15.3 bridging OH per nm²", "note": "Its own record lists a doubt.", "r²SCAN+rVV10": -1.14, "HSE06-D3(BJ)": -1.26, "rev-vdW-DF2": -1.01, "RPBE": 0.45, "ωB97M-V": -1.23}, {"member": "α-cristobalite SiO₂(101) with 4.9 single silanols per nm²", "note": "Its own record lists a doubt.", "r²SCAN+rVV10": -1.18, "HSE06-D3(BJ)": -1.26, "rev-vdW-DF2": -1.07, "RPBE": 0.05, "ωB97M-V": -1.21}, {"member": "β-Si₃N₄(0001) with 6.0 NH₂ and 6.0 NH per nm²", "note": "Its own record lists a doubt.", "r²SCAN+rVV10": -0.75, "HSE06-D3(BJ)": -0.83, "rev-vdW-DF2": -0.66, "RPBE": 0.3, "ωB97M-V": -0.8}], "agreement": {"margin": 0.03, "all methods but RPBE": {"on_each_member's_sign": {"agree": 6, "disagree": 0}, "on_each_pair's_order": {"agree": 14, "disagree": 0, "too_close_to_tell": 1}}, "all methods": {"on_each_member's_sign": {"agree": 0, "disagree": 6}, "on_each_pair's_order": {"agree": 6, "disagree": 7, "too_close_to_tell": 2}}, "HSE06-D3(BJ) against r²SCAN+rVV10": {"on_each_member's_sign": {"agree": 6, "disagree": 0}, "on_each_pair's_order": {"agree": 14, "disagree": 0, "too_close_to_tell": 1}, "mean_difference": -0.125, "mean_absolute_difference_as_percent_of_the_mean_size": 10.1, "mean_absolute_difference_in_changes_between_members_as_percent_of_their_mean_size": 7.1}, "rev-vdW-DF2 against r²SCAN+rVV10": {"on_each_member's_sign": {"agree": 6, "disagree": 0}, "on_each_pair's_order": {"agree": 15, "disagree": 0}, "mean_difference": 0.142, "mean_absolute_difference_as_percent_of_the_mean_size": 12.0, "mean_absolute_difference_in_changes_between_members_as_percent_of_their_mean_size": 22.6}, "ωB97M-V against r²SCAN+rVV10": {"on_each_member's_sign": {"agree": 6, "disagree": 0}, "on_each_pair's_order": {"agree": 14, "disagree": 0, "too_close_to_tell": 1}, "mean_difference": -0.09, "mean_absolute_difference_as_percent_of_the_mean_size": 7.3, "mean_absolute_difference_in_changes_between_members_as_percent_of_their_mean_size": 8.4}, "RPBE against r²SCAN+rVV10": {"on_each_member's_sign": {"agree": 0, "disagree": 6}, "on_each_pair's_order": {"agree": 7, "disagree": 7, "too_close_to_tell": 1}, "mean_difference": 1.55, "mean_absolute_difference_as_percent_of_the_mean_size": 126.0, "mean_absolute_difference_in_changes_between_members_as_percent_of_their_mean_size": 105.5}}}, {"quantity": "the reaction energy, in eV", "methods_and_checks": [{"for": ["Si(100)-(2×1), with one H on each dimer atom"], "about": "Plane-wave PAW DFT on slabs in the DFT code, with no zero-point terms. A learned potential proposed the structures, r²SCAN+rVV10 converged them, and any other method is a single point on those. This sort of step hasn't been checked against measurements. Where 17 of our saddles' energies from the gas were set against experiments, mostly for small molecules on silicon and metals, r²SCAN+rVV10 was off by 0.38 eV on average (70% of their mean size), and too low in 16. On the same structures the error was 0.30 eV (55%) in rev-vdW-DF2, 0.28 eV (51%) in RPBE. RPBE has no dispersion term, so can put a state that dispersion binds, as it does a large adsorbed molecule, far too high. The methods' agreement is therefore also counted without it."}, {"for": ["amorphous SiO₂ with 4.1 OH per nm²", "hydroxylated monoclinic HfO₂(-111), with 2.3 terminal OH and 2.3 bridging OH per nm²", "hydroxylated α-Al₂O₃(0001), with 15.3 bridging OH per nm²", "α-cristobalite SiO₂(101) with 4.9 single silanols per nm²", "β-Si₃N₄(0001) with 6.0 NH₂ and 6.0 NH per nm²"], "about": "Plane-wave PAW DFT on slabs in the DFT code, with no zero-point terms. A learned potential proposed the structures, r²SCAN+rVV10 converged them, and any other method is a single point on those. This sort of step missed our check against measurements. Against 4 measured apparent activation energies, of silanes with silica's OH and of water with Al–CH₃, with zero-point terms added, r²SCAN+rVV10 was off by 0.27 eV on average (31% of their mean size), and too low in 2. On the same structures the error was 0.26 eV (30%) in HSE06-D3(BJ), 0.28 eV (33%) in rev-vdW-DF2, 0.48 eV (56%) in RPBE. Of 5 differences over 0.3 eV between those cases, r²SCAN+rVV10 had the right sign in 3, and was off by 0.45 eV (55%) on average. One reference was measured in supercritical CO₂, and one is our slope through two measured rates. No barrier of a metal precursor, or on a nitride, was checked. As a rough test of energies, one molecule's ligand exchanges in r²SCAN+rVV10 released this share of a whole cycle's measured heat, which includes the film's condensation: 72% for Al₂O₃. RPBE has no dispersion term, so can put a state that dispersion binds, as it does a large adsorbed molecule, far too high. The methods' agreement is therefore also counted without it."}], "members": [{"member": "Si(100)-(2×1), with one H on each dimer atom", "r²SCAN+rVV10": 0.61, "HSE06-D3(BJ)": 0.25, "rev-vdW-DF2": 0.48, "RPBE": 1.16, "ωB97M-V": 0.53}, {"member": "amorphous SiO₂ with 4.1 OH per nm²", "note": "It lies at whichever site of one amorphous patch its own search chose, so a difference from another member can be that of their sites.", "r²SCAN+rVV10": -1.02, "HSE06-D3(BJ)": -1.21, "rev-vdW-DF2": -0.95, "RPBE": 0.01, "ωB97M-V": -1.09}, {"member": "hydroxylated monoclinic HfO₂(-111), with 2.3 terminal OH and 2.3 bridging OH per nm²", "note": "Its own record lists a doubt.", "r²SCAN+rVV10": -2.06, "HSE06-D3(BJ)": -2.27, "rev-vdW-DF2": -1.71, "RPBE": -0.3, "ωB97M-V": -2.18}, {"member": "hydroxylated α-Al₂O₃(0001), with 15.3 bridging OH per nm²", "note": "Its own record lists a doubt.", "r²SCAN+rVV10": -0.74, "HSE06-D3(BJ)": -0.95, "rev-vdW-DF2": -0.63, "RPBE": 0.61, "ωB97M-V": -0.86}, {"member": "α-cristobalite SiO₂(101) with 4.9 single silanols per nm²", "note": "Its own record lists a doubt.", "r²SCAN+rVV10": -0.91, "HSE06-D3(BJ)": -1.06, "rev-vdW-DF2": -0.84, "RPBE": -0.17, "ωB97M-V": -0.94}, {"member": "β-Si₃N₄(0001) with 6.0 NH₂ and 6.0 NH per nm²", "note": "Its own record lists a doubt. In RPBE another of its products lies lower.", "r²SCAN+rVV10": -0.21, "HSE06-D3(BJ)": -0.41, "rev-vdW-DF2": -0.16, "RPBE": 0.69, "ωB97M-V": -0.3}], "agreement": {"margin": 0.03, "all methods but RPBE": {"on_each_member's_sign": {"agree": 6, "disagree": 0}, "on_each_pair's_order": {"agree": 15, "disagree": 0}}, "all methods": {"on_each_member's_sign": {"agree": 3, "disagree": 2, "too_close_to_tell": 1}, "on_each_pair's_order": {"agree": 14, "disagree": 1}}, "HSE06-D3(BJ) against r²SCAN+rVV10": {"on_each_member's_sign": {"agree": 6, "disagree": 0}, "on_each_pair's_order": {"agree": 15, "disagree": 0}, "mean_difference": -0.22, "mean_absolute_difference_as_percent_of_the_mean_size": 23.8, "mean_absolute_difference_in_changes_between_members_as_percent_of_their_mean_size": 7.0}, "rev-vdW-DF2 against r²SCAN+rVV10": {"on_each_member's_sign": {"agree": 6, "disagree": 0}, "on_each_pair's_order": {"agree": 15, "disagree": 0}, "mean_difference": 0.0867, "mean_absolute_difference_as_percent_of_the_mean_size": 14.1, "mean_absolute_difference_in_changes_between_members_as_percent_of_their_mean_size": 16.2}, "ωB97M-V against r²SCAN+rVV10": {"on_each_member's_sign": {"agree": 6, "disagree": 0}, "on_each_pair's_order": {"agree": 15, "disagree": 0}, "mean_difference": -0.085, "mean_absolute_difference_as_percent_of_the_mean_size": 9.2, "mean_absolute_difference_in_changes_between_members_as_percent_of_their_mean_size": 3.8}, "RPBE against r²SCAN+rVV10": {"on_each_member's_sign": {"agree": 3, "disagree": 2, "too_close_to_tell": 1}, "on_each_pair's_order": {"agree": 14, "disagree": 1}, "mean_difference": 1.05, "mean_absolute_difference_as_percent_of_the_mean_size": 114.1, "mean_absolute_difference_in_changes_between_members_as_percent_of_their_mean_size": 50.2}}}]}